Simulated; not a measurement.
{"formula": "KAu(NO3)4", "space_group": "P2_1/c", "property": "effective masses", "method": {"name": "r²SCAN without spin–orbit coupling or phonons, as the bare bands' conductivity masses, averaged over each edge's carriers at 300 K", "program": "The DFT code and BoltzTraP2 26.3.1"}, "notes": ["A carrier's mass is the harmonic mean over directions.", "The distance to the next band is the least at one k-point, among the states within 0.1 eV of the edge.", "A density-of-states mass gives the effective density of states at 300 K, and can lie under the conductivity mass where a band isn't parabolic.", "Spin–orbit coupling on its heavy atoms can change the masses markedly.", "Values are capped at 50 mₑ. A heavier mass is only rough, and the interpolation's noise can make it far too light.", "Coordinates of k are in the reciprocal axes of the conventional cell.", "The remaining notes are on the crystal's structure and ground state.", "In our tests on compounds of Rh, Ir, Pd, Pt or Au with oxygen or a halogen, the gap in r²SCAN was typically 30 to 50% narrower than HSE06's, which may itself be too wide."], "caution": "Some of these results are doubtful; see the notes after them.", "structure": {"cell": {"a": 8.496, "b": 7.068, "c": 10.087, "beta": 120.51}, "sites": [["K", "2a", 0, 0, 0], ["Au", "2d", 0.5, 0, 0.5], ["N", "4e", 0.198, 0.246, 0.336], ["N", "4e", 0.3329, 0.6078, 0.1723], ["O", "4e", 0.0669, 0.1898, 0.7213], ["O", "4e", 0.2331, 0.706, 0.1975], ["O", "4e", 0.2546, 0.2051, 0.9685], ["O", "4e", 0.2851, 0.1064, 0.309], ["O", "4e", 0.3282, 0.6508, 0.0401], ["O", "4e", 0.4304, 0.0199, 0.7519]], "relaxed_in": "r²SCAN", "starting_structure": "a calculated one from the Materials Project"}, "values": {"electron_mass_mₑ": "over 50", "electron_masses_by_direction_mₑ": {"at 11° from a": "over 50", "at 11° from the normal to the ab plane": "over 50", "along b": "over 50"}, "electron_density_of_states_mass_mₑ": 31, "effective_density_of_conduction_states_at_300_K_per_cm3": 4.4e+21, "conduction_bottom_at": "zone-boundary point k = (0.5, 0.5, −0.5)", "distance_to_the_next_conduction_band_eV": 0.0, "hole_mass_mₑ": 42, "hole_masses_by_direction_mₑ": {"at 14° from c": 33, "along b": 42, "at 14° from the normal to the bc plane": "over 50"}, "hole_density_of_states_mass_mₑ": 15, "effective_density_of_valence_states_at_300_K_per_cm3": 1.5e+21, "valence_top_at": "zone-boundary point k = (0.5, 0, 0)", "distance_to_the_next_valence_band_eV": 0.0}, "ground_state": {"method": "r²SCAN", "program": "dft", "energy_above_hull_meV_per_atom": 0, "magnetic_order": "none"}, "notes_on_the_results": {"notes": ["Electrons, whose edge lies at the zone-boundary point k = (0.5, 0.5, −0.5): 57 mₑ at 11° from a, 170 at 11° from the normal to the ab plane and 1100 along b, with a harmonic mean of 120. Their density-of-states mass, with all bands and valleys, is 31.1 mₑ. Two bands meet at the edge.", "Holes, whose edge lies at the zone-boundary point k = (0.5, 0, 0): 33.4 mₑ at 14° from c, 42.2 along b and 56 at 14° from the normal to the bc plane, with a harmonic mean of 41.9. Their density-of-states mass, with all bands and valleys, is 15.4 mₑ. At the edge's own wavevector, the next band lies 0.08 eV lower. Among the states within 0.1 eV of the edge, that vertical distance falls to zero."], "on_the_method": {"known_error": "We have no test on bands as narrow as its electrons' and holes', whose masses depend strongly on the functional, and whose real carriers often hop as small polarons."}}, "run_times": {"this_property": ["r²SCAN single point with band energies, 4 runs (36 atoms, 24 k-points): from 16 s (bands at 56 k-points) to 53 s (bands at 320 k-points) on 16 vCPUs (AMD EPYC), summing to 2.3 min.", "r²SCAN single point with band energies (36 atoms, 24 k-points, bands at 1 k-point): 23 s on 4 vCPUs (AMD EPYC).", "BoltzTraP2, band interpolation and Boltzmann transport (36 atoms, 8 bands, 49 irreducible k-points): 5 s on 4 vCPUs (AMD EPYC).", "Together these used 39 vCPU-minutes."]}}